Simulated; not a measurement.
{"formula": "Cs3InU3S8", "space_group": "R-3m", "property": "relaxed structure and formation energy", "method": {"name": "r²SCAN+rVV10", "program": "dft", "known_error": "On compounds of Pa to Cm in our tests, with or without rVV10, it missed over 50 measured formation enthalpies by 0.07 to 0.08 eV per atom and 147 volumes by 2.2% on average. Its competing phases and elements may have used any of our builds. Put on one zero, their energies agreed within 0.13 meV per atom in nine of ten, but about one magnetic run in fifty ended in another state."}, "notes": ["A learned potential took the relaxation's first steps, and DFT finished it. No distortion of lower symmetry was looked for, except any that an order of spins or orbitals brings, so the crystal may be unstable against one.", "The values with spin–orbit coupling rest on a further run, with no atom moved and the spins started along c. All the others leave it out. With Pa to Cm we haven't tested the coupling's effect on the formation energy against measurement, and it can differ much between functionals and between programs.", "The hull is built from a list of measured and predicted phases of these elements, in the same method. Most of those were relaxed by a learned potential and then loosely by DFT, which in a few left the potential's cell as it was.", "In our tests the cohesive energies of Th to Cm missed by up to 1 eV per atom.", "The states at the Fermi level are averaged over about 0.1 eV.", "A label such as S1 counts that element's sites, in the structure's order.", "The formation energy is relative to bcc Cs, fcc In, α-U and orthorhombic S₈.", "Our list of phases has no other structure of this formula, so none was compared.", "A partly filled 5f shell has several states in r²SCAN, and a calculation can end in one that is up to 0.1 eV per atom above the lowest, with another gap and another ranking of the magnetic orders.", "The moments on uranium are the spins alone, without the orbital moment, which opposes the spin and is usually as large or larger. The real moments on uranium, and their order, may be quite different, or they may vanish.", "Uranium has no stable isotope, so this crystal is radioactive.", "r²SCAN puts the filled 5f levels of uranium too high and the empty ones too low, which can close a gap, and then makes its magnetic order unreliable.", "r²SCAN+rVV10 can give a metal moments that are too large, or that the real one lacks, and can choose the wrong order."], "caution": "Some of these results are doubtful; see the notes after them.", "structure": {"cell": {"a": 8.106, "c": 24.384}, "sites": [["Cs", "9d", 0.5, 0, 0.5], ["In", "3a", 0, 0, 0], ["U", "9e", 0.5, 0, 0], ["S", "6c", 0, 0, 0.2722], ["S", "18h", 0.1684, 0.8316, 0.607]], "relaxed_in": "r²SCAN+rVV10", "before_relaxation": {"source": "a calculated one from the Alexandria database", "space_group": "R-3m", "cell": {"a": 8.272, "c": 24.152}, "sites": [["Cs", "9d", 0.5, 0, 0.5], ["In", "3a", 0, 0, 0], ["U", "9e", 0.5, 0, 0], ["S", "6c", 0, 0, 0.2732], ["S", "18h", 0.1574, 0.8426, 0.6081]]}}, "values": {"formation_energy_eV_per_atom": -1.599, "energy_above_hull_meV_per_atom": 45, "cohesive_energy_eV_per_atom": 4.77, "band_gap_eV": 0.0, "states_at_fermi_level_per_eV_per_atom": 0.3, "unenhanced_sommerfeld_coefficient_mJ_per_K2_per_mol_of_atoms": 0.7, "density_g_per_cm3": 5.33, "volume_Å3_per_atom": 30.84, "magnetic_order": "ferromagnetic", "kind_of_order_is_decided_in_this_method": false, "net_moment_μB_per_formula_unit": 7.73, "formation_energy_with_spin_orbit_eV_per_atom": -1.593, "band_gap_with_spin_orbit_eV": 0.0, "states_at_fermi_level_with_spin_orbit_per_eV_per_atom": 0.27, "dimensions_of_bonding": 3, "is_polar": false, "nearest_neighbours_Å": {"In–S": 2.73, "U–S": 2.77, "Cs–S": 3.48}, "neighbours": {"Cs": "6 S (2 at 3.48 and 4 at 3.50 Å)", "In": "6 S at 2.73 Å [InS₆ octahedron, angles 86 to 94°]", "U": "6 S at 2.77 Å [US₆ octahedron, angles 84 to 96°]", "S1": "3 U at 2.77 Å and 3 Cs at 3.48 Å", "S2": "1 In at 2.73 Å, 2 U at 2.77 Å and 2 Cs at 3.50 Å"}, "lowest_mixture_of_other_formulas": [{"formula": "Cs2U3S6", "space_group": "C2/m", "share_of_atoms": 0.733, "formation_energy_eV_per_atom": -1.802, "structure_is_from": "Alexandria"}, {"formula": "CsInS2", "space_group": "C2/c", "share_of_atoms": 0.267, "formation_energy_eV_per_atom": -1.211, "structure_is_from": "the Materials Project"}], "energy_above_that_mixture_meV_per_atom": 45}, "notes_on_the_results": {"notes": ["Through its 6 S, In shares edges with 6 U. Through its 6 S, U shares edges with 2 In and 4 U. That count leaves out Cs.", "The magnetic order is undecided, since the lowest states are too close to rank with confidence."]}, "run_times": {"relaxation_and_ground_state": ["The learned potential PET-OMat, first guess at the structure, which DFT may not use (15 atoms): 12 s on 4 vCPUs (Intel Xeon).", "r²SCAN+rVV10 single point, 2 runs (15 atoms): 25 s (100 k-points, light settings) and 35 s (25 k-points, spin-polarised) on 4 vCPUs (Intel Xeon).", "r²SCAN+rVV10 single point, 6 runs (spin-polarised): from 10 s (15 atoms, 128 k-points, light settings) to 6.3 min (30 atoms, 64 k-points, light settings) on 16 vCPUs, summing to 9.0 min.", "r²SCAN+rVV10 relaxation (15 atoms, 108 k-points, spin-polarised, 8 steps): 6.0 min on 16 vCPUs (Intel Xeon).", "r²SCAN+rVV10 single point, 3 runs (spin-polarised, light settings): from 2.0 min (15 atoms, 256 k-points) to 52 min (30 atoms, 64 k-points) on 16 vCPUs (Intel Xeon), summing to 57 min.", "r²SCAN+rVV10 single point (60 atoms, 64 k-points, spin-polarised, light settings): 78 min on 32 vCPUs (Intel Xeon).", "r²SCAN+rVV10 single point, with its SCF unconverged (60 atoms, 64 k-points, spin-polarised, light settings): 40 min on 16 vCPUs (Intel Xeon).", "r²SCAN+rVV10 single point with band energies (15 atoms, 200 k-points, bands at 65 k-points, spin-polarised): 40 s on 16 vCPUs (Intel Xeon).", "r²SCAN+rVV10 single point with density of states (15 atoms, 50 k-points, 400-point k-mesh for the density of states, spin-polarised): 39 s on 16 vCPUs (Intel Xeon).", "r²SCAN+rVV10+SOC single point with density of states (15 atoms, 50 k-points, 400-point k-mesh for the density of states): 1.7 min on 16 vCPUs (Intel Xeon).", "Together these used 72 vCPU-hours."]}}